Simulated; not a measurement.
{"formula": "Cr4USe8", "space_group": "R-3m", "property": "electric field gradients and quadrupole couplings", "method": {"name": "r²SCAN", "program": "dft", "known_error": "In our tests on 74 crystals, none a known magnet or with a U, 83 quadrupole couplings lay typically 10% from the measured ones, but small ones can be far off, and in four salts with nearly degenerate d orbitals Fe's Mössbauer splittings were mostly 1.6 to 3 times too large."}, "notes": ["The gradients are for atoms at rest. Vzz is the tensor's principal value of largest size. A coupling is the size of eQVzz/h, for the isotope's tabulated quadrupole moment Q (Stone, IAEA, INDC(NDS)-0833, 2021). A site's number counts its element's sites in the structure's order.", "Spin–orbit coupling is left out, which can move the gradients at and beside U. In our tests it moved some heavy elements' by next to nothing, and Bi's in Bi₂Se₃ by over half.", "The gradients are those of the magnetic state, whose order, uneven filling of the orbitals or slight distortion can give a site a gradient or an asymmetry that the structure's symmetry forbids. Where it makes a site's atoms differ, the largest is given. An NQR line leaves out the hyperfine field of that order, which would split it.", "The remaining notes are on the crystal's structure and ground state.", "A partly filled 5f shell has several states in r²SCAN, and a calculation can end in one that is up to 0.1 eV per atom above the lowest, with another gap and another ranking of the magnetic orders.", "The ground state's moments on uranium are the spins alone, without the orbital moments that spin–orbit coupling brings. The real moments on uranium, and their order, may be quite different, or they may vanish.", "r²SCAN puts the filled 5f levels of uranium too high and the empty ones too low, which can close a gap, and then makes its magnetic order unreliable.", "Without a U, r²SCAN can turn an insulating sulfide or selenide with moments into a metal, as r²SCAN did GaV₄S₈ in our tests, though most such metals had no gap in HSE06 either.", "r²SCAN can give a metal moments that are too large, or that the real one lacks, and can choose the wrong order."], "caution": "Some of these results are doubtful; see the notes after them.", "structure": {"cell": {"a": 7.372, "c": 19.263}, "sites": [["Cr", "3a", 0, 0, 0], ["Cr", "9e", 0.5, 0, 0], ["U", "3b", 0, 0, 0.5], ["Se", "6c", 0, 0, 0.2616], ["Se", "18h", 0.1642, 0.8358, 0.073]], "relaxed_in": "r²SCAN", "starting_structure": "a calculated one from the Alexandria database"}, "values": {"sites": {"Cr1": {"Vzz_1e21_V_per_m2": 0.73, "asymmetry": 0.0, "Vzz_axis": "along c", "isotope": "53Cr", "quadrupole_coupling_size_MHz": 2.65, "highest_NQR_line_MHz": 1.32}, "Cr2": {"Vzz_1e21_V_per_m2": -3.45, "asymmetry": 0.49, "Vzz_axis": "towards a neighbouring Se", "isotope": "53Cr", "quadrupole_coupling_size_MHz": 12.5, "highest_NQR_line_MHz": 6.5}, "U": {"Vzz_1e21_V_per_m2": null}, "Se1": {"Vzz_1e21_V_per_m2": -5.95, "asymmetry": 0.0}, "Se2": {"Vzz_1e21_V_per_m2": -3.63, "asymmetry": 0.4}}}, "ground_state": {"method": "r²SCAN", "program": "dft", "energy_above_hull_meV_per_atom": 38, "magnetic_order": "ferromagnetic"}, "notes_on_the_results": {"notes": ["In 10²¹ V/m², Vzz comes out as +1.52 (asymmetry 0.00) at U. That isn't given as a value, since the f shell may be partly filled, and this calculation can't be relied on for which of its orbitals are filled.", "By Löwdin's projections, Cr1's d orbitals hold 4.74 electrons, and dxy + dx²−y² − (dxz + dyz)/2 − dz² is +0.05, with z along the axis of Vzz; Cr2's d orbitals hold 4.75 electrons, and dxy + dx²−y² − (dxz + dyz)/2 − dz² is −0.08, with z along the axis of Vzz. These counts move charge from anions to cations, so they compare only between sites with like neighbours, and to about 0.03 electron. A positive imbalance makes Vzz more positive, but uneven p orbitals, which aren't counted, often outweigh it.", "At Se1 and Se2, a coarser mesh of k-points may change the gradient by up to a quarter, or by 0.04 × 10²¹ V/m² where it is small.", "The remaining notes are on the crystal's structure and ground state.", "The gap depends on the magnetic order: on the k-points of the final runs in r²SCAN, an order with opposed spins at +6.0 meV per Cr or U atom has a gap of about 0.3 eV, where the given order has none.", "Spin–orbit coupling takes the ground state's density of states at the Fermi level from 0.43 to 0.24 per eV per atom."]}, "run_times": {"this_property": ["r²SCAN single point with electric field gradients, 2 runs (13 atoms, spin-polarised): 2.0 min (7×7×7 k-mesh) and 2.2 min (9×9×9 k-mesh) on 16 vCPUs (Intel Xeon).", "r²SCAN single point (13 atoms, 400 k-points, spin-polarised): 1.8 min on 16 vCPUs (Intel Xeon).", "Together these used 96 vCPU-minutes."]}}